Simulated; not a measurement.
{"formula": "ScRu2Sb", "space_group": "Fm-3m", "property": "orbital make-up of the electronic states", "method": {"name": "r²SCAN, with Löwdin's projections of the states", "program": "our DFT code", "known_error": "In our tests on 61 crystals, our DFT code and VASP agreed within 0.05 eV on a centre and 1 point on a share nine times in ten, but another choice of orbitals often changes a share by 10 to 60% of itself, and typically moves a centre by 0.1 eV, or by 0.3 for an early metal's d and 0.7 for a metal's p."}, "notes": ["Our DFT code projects the states on free atoms' orbitals, made orthogonal by Löwdin's method, and our own script averages over energy, so counts and shares are approximate.", "A shell's centre is the mean energy of the middle 80% of its filled states, over all its element's atoms, and its marks are the means around their 10% and 90% points. Its count includes its share of the bonds, so a formally empty shell has one too.", "Energies are from the Fermi level, and states are counted down to −12 eV, or −17 for Sc 3d, Sb 5s and Sb 5p. A shell may have gaps between its marks, so its centre is a mean and needn't be a level. Weight in a distant band can pull a mark far out, and the centre too.", "Densities of states are of both spins, and are converged to about 5%, except beside narrow peaks and in dips. Those at the Fermi level are averaged over about 0.1 eV, so beside a steep edge they take in its tail.", "The rest of the states lies in shells that aren't named, such as most elements' outer s, or in no orbital, as between the atoms. Most metals' empty p shells aren't projected on, so their neighbours' counts and shares take in part of that weight.", "The d shell of Sc is wide enough to take in part of the neighbours' states, so its weight in the filled states and at the Fermi level can be too high.", "These states are calculated without spin–orbit coupling, which would split Sb 5p."], "caution": "Some of these results are doubtful; see the notes after them.", "structure": {"cell": {"a": 6.345}, "sites": [["Sc", "4a", 0, 0, 0], ["Ru", "8c", 0.25, 0.25, 0.25], ["Sb", "4b", 0.5, 0.5, 0.5]], "relaxed_in": "r²SCAN", "starting_structure": "a calculated one from the Materials Project"}, "values": {"filled_shells": {"Sc 3d": {"electrons_per_atom": 1.9, "centre_eV": -3.15, "lower_mark_eV": -6.7, "upper_mark_eV": -1.4}, "Ru 4d": {"electrons_per_atom": 7.6, "centre_eV": -3.0, "lower_mark_eV": -5.4, "upper_mark_eV": -1.7}, "Sb 5s": {"electrons_per_atom": 1.4, "centre_eV": -11.61, "lower_mark_eV": -12.1, "upper_mark_eV": -7.7}, "Sb 5p": {"electrons_per_atom": 3.2, "centre_eV": -5.52, "lower_mark_eV": -6.8, "upper_mark_eV": -2.8}}, "states_at_the_fermi_level_per_eV_per_atom": 0.041, "mean_states_per_eV_per_atom_in_ranges_from_the_fermi_level": {"−1.5 to 0 eV": 0.18, "−0.3 to 0 eV": 0.012, "0 to 0.3 eV": 0.37, "0 to 1.5 eV": 0.72}, "shares_at_the_fermi_level_percent": {"Ru 4d": 92, "Sb 5p": 3, "Sc 3d": 3, "the rest": 1}, "states_at_the_fermi_level_per_eV_per_atom_of_its_element": {"Sc 3d": 0.005, "Ru 4d": 0.076, "Sb 5s": 0.0, "Sb 5p": 0.006}}, "ground_state": {"method": "r²SCAN", "program": "our DFT code", "energy_above_hull_meV_per_atom": 0, "magnetic_order": "none"}, "notes_on_the_results": {"notes": ["Averaged over about 0.1 eV, the curve that gives the ranges' means has 0.114 at its own Fermi level, so the figures at the Fermi level depend much on how the states are smeared and sampled.", "Within 1.5 eV of the Fermi level the density of states, per eV and atom and averaged over about 0.1 eV, is highest (1.85) at +0.45 eV. It stays above half of that from +0.33 to +0.62 eV. Within 1.5 eV of the Fermi level it is lowest (0.014) at −0.20 eV.", "The remaining notes are on the crystal's structure and ground state.", "The ground state's bands, in r²SCAN, touch or overlap only slightly, and that functional can close a real gap."]}, "run_times": {"this_property": ["Our DFT code, r²SCAN single point with density of states (4 atoms, 10×10×10 k-mesh, 18×18×18 k-mesh for the density of states): 11 s on 4 vCPUs (AMD EPYC)."]}}